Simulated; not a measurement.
{"formula": "Ag2ZnP2O7", "space_group": "P4_2/mnm", "property": "band gap under pressure", "method": {"name": "r²SCAN, from cells of slightly less and more volume with the shape and atoms relaxed, at 0 K", "program": "dft", "known_error": "In our tests of r²SCAN on nine mostly stiff crystals without moments, the gap's dE/d ln V was on average 1.0 eV from the measured one and its dE/dP 7 meV per GPa, though a soft crystal's error per GPa can be many times that."}, "notes": ["The remaining notes are on the crystal's structure and ground state.", "r²SCAN puts Cu's and Ag's filled d levels too high, so such a compound's gap is typically 0.8 to 1.5 eV too narrow, and can close."], "caution": "Some of these results are doubtful; see the notes after them.", "structure": {"cell": {"a": 7.774, "c": 10.394}, "sites": [["Ag", "4f", 0.1375, 0.1375, 0], ["Ag", "4g", 0.3, 0.7, 0], ["Zn", "4d", 0, 0.5, 0.25], ["P", "8j", 0.362, 0.362, 0.2087], ["O", "4e", 0, 0, 0.3464], ["O", "8j", 0.3653, 0.3653, 0.3537], ["O", "16k", 0.0803, 0.6927, 0.3524]], "relaxed_in": "r²SCAN", "starting_structure": "a measured one from the Crystallography Open Database"}, "values": {"gap_slope_with_pressure_meV_per_GPa": 3.8, "gap_slope_with_log_volume_eV": -0.27, "least_direct_gap_slope_with_log_volume_eV": -0.39, "hydrostatic_bulk_modulus_GPa": 70.8}, "ground_state": {"method": "r²SCAN", "program": "dft", "energy_above_hull_meV_per_atom": 19, "band_gap_eV": 2.62, "magnetic_order": "none"}, "notes_on_the_results": {"notes": ["With 2% less and more volume (steps of 0.02 in ln V), and the shape and atoms relaxed, the pressure changes by +1.50 and −1.33 GPa, which is a bulk modulus of 70.8 GPa. Each 1% of volume changes a by 0.29% and c by 0.43%.", "The r²SCAN gap changes by +4 meV when squeezed and by −7 meV when stretched, so dE/d ln V is −0.27 eV and dE/dP is 3.8 meV per GPa.", "The least direct gap changes by +8 meV when squeezed and by −8 meV when stretched, so its dE/d ln V is −0.39 eV and its dE/dP is 5.5 meV per GPa.", "A small strain leads to a lower energy, so the structure may be unstable, and these results are for it with its symmetry kept.", "A slope of under 1 eV in the volume is within the method's error, so even its sign is unsure."]}, "run_times": {"this_property": ["r²SCAN relaxation in a fixed cell, 7 runs (48 atoms, 64 k-points): from 19 s (1 step) to 51 s (6 steps) on 16 vCPUs (AMD EPYC), summing to 4.0 min.", "r²SCAN single point with band energies, 3 runs (48 atoms, 3×3×3 k-mesh, bands at 21 k-points): 13 to 18 s each on 16 vCPUs (AMD EPYC), summing to 47 s.", "Together these used 77 vCPU-minutes."]}}